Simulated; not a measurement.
{"formula": "Y3Rh2Sn7", "space_group": "Cmmm", "property": "plasma frequency and Fermi velocity", "method": {"name": "r²SCAN", "program": "The DFT code and BoltzTraP2 26.3.1", "known_error": "In our tests on 28 metals, its plasma frequencies missed the measured ones by 13% in the median and were mostly too high, most of all in the magnets Fe and FeSn, at 1.7 and 2.6 times the measured."}, "notes": ["BoltzTraP2 interpolated the bands from 2256 irreducible k-points. The sums over the Fermi surface are at 300 K, without spin–orbit coupling. The plasma frequency is Drude's, unscreened. All electrons are taken to have one mean free path λ, which isn't calculated. Correlations that make electrons heavier are left out."], "values": {"plasma_frequency_eV": 3.85, "rms_fermi_velocity_1e5_m_per_s": 5.3, "resistivity_times_mean_free_path_1e-16_ohm_m2": 19.1, "lowest_plasma_frequency_eV": 2.45, "highest_plasma_frequency_eV": 4.41, "resistivity_times_mean_free_path_along_best_axis_1e-16_ohm_m2": 15.1, "resistivity_times_mean_free_path_along_worst_axis_1e-16_ohm_m2": 40.7}, "structure": {"cell": {"a": 4.649, "b": 27.768, "c": 4.484}, "sites": [["Y", "2a", 0, 0, 0], ["Y", "4j", 0, 0.3184, 0.5], ["Rh", "4i", 0, 0.1302, 0], ["Sn", "2c", 0.5, 0, 0.5], ["Sn", "4i", 0, 0.2211, 0], ["Sn", "4i", 0, 0.4117, 0], ["Sn", "4j", 0, 0.0851, 0.5]], "relaxed_in": "r²SCAN", "starting_structure": "a calculated one from the Alexandria database"}, "ground_state": {"method": "r²SCAN", "program": "dft", "energy_above_hull_meV_per_atom": 87, "magnetic_order": "none"}, "notes_on_the_results": {"notes": ["The plasma frequency is 4.41 eV along a, 4.35 along c and 2.45 along b, with a root mean square of 3.85. On their own k-mesh, these sums have 0.49 states per eV and atom at the Fermi level.", "The resistivity times λ is 15.1 × 10⁻¹⁶ Ω m² along c, 15.1 along a and 40.7 along b, with a harmonic mean of 19.1."]}, "run_times": {"this_property": ["r²SCAN single point with band energies, 10 runs (12 atoms, 144 k-points): from 7 s (bands at 60 k-points) to 89 s (bands at 1,128 k-points) on 16 vCPUs, summing to 7.0 min.", "BoltzTraP2, band interpolation and Boltzmann transport, 5 runs (12 atoms, 6 bands): from 2 s (60 irreducible k-points) to 22 s (2,256 irreducible k-points) on 4 vCPUs (AMD EPYC), summing to 37 s.", "Together these used 1.9 vCPU-hours."]}}